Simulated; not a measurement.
{"formula": "C3H7NO7Zn", "space_group": "P2_12_12_1", "property": "effective masses", "method": {"name": "r²SCAN+rVV10 without spin–orbit coupling or phonons, as the bare bands' conductivity masses, averaged over each edge's carriers at 300 K", "program": "The DFT code and BoltzTraP2 26.3.1"}, "notes": ["A carrier's mass is the harmonic mean over directions.", "The distance to the next band is the least at one k-point, among the states within 0.1 eV of the edge.", "Coordinates of k are in the reciprocal axes of the conventional cell.", "The remaining notes are on the crystal's structure and ground state.", "The gap in r²SCAN+rVV10 is typically 20 to 30% too narrow, by our tests."], "caution": "Some of these results are doubtful; see the notes after them.", "structure": {"cell": {"a": 7.634, "b": 7.695, "c": 12.705}, "sites": [["N", "4a", -0.0015, 0.1284, 0.2678], ["H", "4a", 0.0393, 0.6524, 0.7145], ["H", "4a", 0.0568, 0.0951, 0.3388], ["H", "4a", 0.0926, 0.7262, 0.2192], ["H", "4a", 0.0938, 0.1697, 0.2141], ["H", "4a", 0.0905, 0.8094, 0.0399], ["H", "4a", 0.2056, 0.5243, 0.2931], ["H", "4a", 0.2261, 0.6997, 0.4704], ["Zn", "4a", 0.0623, 0.9928, 0.5858], ["C", "4a", 0.0833, 0.2197, 0.7663], ["C", "4a", 0.1877, 0.2825, 0.039], ["C", "4a", 0.178, 0.7869, 0.9721], ["O", "4a", 0.0428, 0.3577, 0.0417], ["O", "4a", 0.0853, 0.4821, 0.2762], ["O", "4a", 0.1083, 0.3666, 0.8082], ["O", "4a", 0.1383, 0.6726, 0.9065], ["O", "4a", 0.1871, 0.1192, 0.4647], ["O", "4a", 0.19, 0.1481, 0.7048], ["O", "4a", 0.2427, 0.1848, 0.1121]], "relaxed_in": "r²SCAN+rVV10", "starting_structure": "a measured one from the Crystallography Open Database"}, "values": {"electron_mass_mₑ": 5.1, "electron_masses_by_direction_mₑ": {"along c": 3.0, "along b": 5.9, "along a": 12}, "electron_density_of_states_mass_mₑ": 7.4, "effective_density_of_conduction_states_at_300_K_per_cm3": 5.1e+20, "conduction_bottom_at": "zone-boundary point k = (0, 0.5, 0)", "distance_to_the_next_conduction_band_eV": 0.0, "hole_mass_mₑ": 3.8, "hole_masses_by_direction_mₑ": {"along b": 2.3, "along a": 4.4, "along c": 7.4}, "hole_density_of_states_mass_mₑ": 5.6, "effective_density_of_valence_states_at_300_K_per_cm3": 3.3e+20, "valence_top_at": "near k = (0.26, 0, 0)", "distance_to_the_next_valence_band_eV": 0.0}, "ground_state": {"method": "r²SCAN+rVV10", "program": "dft", "energy_above_hull_meV_per_atom": 222, "magnetic_order": "none"}, "notes_on_the_results": {"notes": ["Two bands meet at the conduction bottom, to within 5 meV."], "on_the_method": {"known_error": "We have no test on bands as narrow as its electrons' and holes', whose masses depend strongly on the functional, and whose real carriers often hop as small polarons."}}, "run_times": {"this_property": ["r²SCAN+rVV10 single point with band energies, 7 runs (76 atoms, 18 k-points): from 14 s (bands at 1 k-point) to 2.6 min (bands at 320 k-points) on 16 vCPUs (AMD EPYC), summing to 10 min.", "BoltzTraP2, band interpolation and Boltzmann transport (76 atoms, 14 bands, 475 irreducible k-points): 10 s on 4 vCPUs (AMD EPYC).", "Together these used 2.7 vCPU-hours."]}}